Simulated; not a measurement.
{"formula": "Co3Au2Ga8", "space_group": "Cmmm", "property": "relaxed structure and formation energy", "method": {"name": "r²SCAN", "program": "dft", "known_error": "On magnetic metals in our tests, it missed measured formation enthalpies by 0.08 eV per atom and volumes by 2% on average. Its competing phases and elements may have used any of our builds. Put on one zero, their energies agreed within 0.13 meV per atom in nine of ten, but about one magnetic run in fifty ended in another state."}, "notes": ["A learned potential took the relaxation's first steps, and DFT finished it. No distortion of lower symmetry was looked for, except any that an order of spins or orbitals brings, so the crystal may be unstable against one.", "The values with spin–orbit coupling rest on a further run, with no atom moved and the spins started along c. All the others leave it out.", "The hull is built from a list of measured and predicted phases of these elements, in the same method. Most of those were relaxed by a learned potential and then loosely by DFT, which in a few left the potential's cell as it was.", "In our tests the cohesive energies of 22 transition metals missed by 0.4 eV per atom on average, and a compound carries its elements' errors in proportion.", "The states at the Fermi level are averaged over about 0.1 eV.", "A label such as Co1 counts that element's sites, in the structure's order.", "The formation energy is relative to ferromagnetic fcc Co (lower in r²SCAN than its usual form), fcc Au and α-Ga.", "Our list of phases has no other structure of this formula, so none was compared.", "r²SCAN puts the magnetic metals Cr, Fe and Co too low in energy beside many of their compounds, so one that has been made can seem unstable, most of all where that element is among its competing phases. In our tests, the formation energies of CoSb, Co₂P, Zr₂Co, HfCo₂, FeGe, FeSi and Cr₃Si lay about 0.1 to 0.2 eV per atom above measured ones, but those of Pt's alloys with Cr or Fe (CrPt₃, FePt, FePt₃ and Fe₃Pt) lay about as far below.", "r²SCAN can give a metal moments that are too large, or that the real one lacks, and can choose the wrong order."], "structure": {"cell": {"a": 7.969, "b": 12.633, "c": 4.003}, "sites": [["Co", "2a", 0, 0, 0], ["Co", "4h", 0.24, 0, 0.5], ["Au", "4i", 0, 0.2518, 0], ["Ga", "4j", 0, 0.1176, 0.5], ["Ga", "4j", 0, 0.3959, 0.5], ["Ga", "8p", 0.241, 0.391, 0]], "relaxed_in": "r²SCAN", "before_relaxation": {"source": "a calculated one from the Alexandria database", "space_group": "Cmmm", "cell": {"a": 8.05, "b": 12.884, "c": 4.036}, "sites": [["Co", "2a", 0, 0, 0], ["Co", "4h", 0.2399, 0, 0.5], ["Au", "4i", 0, 0.253, 0], ["Ga", "4j", 0, 0.117, 0.5], ["Ga", "4j", 0, 0.3971, 0.5], ["Ga", "8p", 0.243, 0.391, 0]]}}, "values": {"formation_energy_eV_per_atom": -0.169, "energy_above_hull_meV_per_atom": 40, "cohesive_energy_eV_per_atom": 3.53, "band_gap_eV": 0.0, "states_at_fermi_level_per_eV_per_atom": 0.34, "unenhanced_sommerfeld_coefficient_mJ_per_K2_per_mol_of_atoms": 0.81, "density_g_per_cm3": 9.3, "volume_Å3_per_atom": 15.5, "magnetic_order": "antiferromagnetic", "kind_of_order_is_decided_in_this_method": true, "net_moment_μB_per_formula_unit": 0.0, "formation_energy_with_spin_orbit_eV_per_atom": -0.178, "band_gap_with_spin_orbit_eV": 0.0, "states_at_fermi_level_with_spin_orbit_per_eV_per_atom": 0.34, "dimensions_of_bonding": 3, "is_polar": false, "nearest_neighbours_Å": {"Co–Ga": 2.42, "Au–Ga": 2.6}, "neighbours": {"Co1": "8 Ga (4 at 2.48 and 4 at 2.49 Å) and 4 Co at 2.77 Å", "Co2": "8 Ga (2 at 2.42, 4 at 2.43 and 2 at 2.45 Å) and 2 Co at 2.77 Å", "Au": "8 Ga at 2.60 to 2.74 Å [distorted cube]", "Ga1": "4 Co (2 at 2.42 and 2 at 2.49 Å), 2 Au at 2.62 Å and 4 Ga at 2.88 Å", "Ga2": "2 Co at 2.45 Å, 5 Ga (1 at 2.63 and 4 at 2.77 Å) and 2 Au at 2.71 Å", "Ga3": "3 Co (2 at 2.43 and 1 at 2.48 Å), 2 Au at 2.60 and 2.74 Å and 5 Ga (1 at 2.75, 2 at 2.77 and 2 at 2.88 Å)"}, "shortest_distances_of_other_pairs_Å": {"Co–Au": 3.18, "Au–Au": 3.98}, "lowest_mixture_of_other_formulas": [{"formula": "AuGa2", "space_group": "Fm-3m", "share_of_atoms": 0.462, "formation_energy_eV_per_atom": -0.225, "structure_is_from": "the Materials Project"}, {"formula": "CoGa", "space_group": "Pm-3m", "share_of_atoms": 0.308, "formation_energy_eV_per_atom": -0.189, "structure_is_from": "the Materials Project"}, {"formula": "CoGa2", "space_group": "P4/mmm", "share_of_atoms": 0.231, "formation_energy_eV_per_atom": -0.204, "structure_is_by_analogy": true}], "energy_above_that_mixture_meV_per_atom": 40}, "run_times": {"relaxation_and_ground_state": ["The learned potential PET-OMat, first guess at the structure, which DFT may not use (13 atoms): 16 s on 4 vCPUs (AMD EPYC).", "r²SCAN single point, 2 runs (13 atoms): 19 s (54 k-points, spin-polarised) and 20 s (250 k-points, light settings) on 4 vCPUs.", "r²SCAN single point, 13 runs (spin-polarised): from 12 s (13 atoms, 240 k-points, light settings) to 94 s (26 atoms, 270 k-points) on 16 vCPUs (AMD EPYC), summing to 6.5 min.", "r²SCAN relaxation, 4 runs (spin-polarised): from 24 s (13 atoms, 180 k-points, 6 steps) to 1.8 min (26 atoms, 270 k-points, 4 steps) on 16 vCPUs (AMD EPYC), summing to 4.1 min.", "r²SCAN single point with band energies (26 atoms, 270 k-points, bands at 185 k-points, spin-polarised): 3.2 min on 16 vCPUs (AMD EPYC).", "r²SCAN single point with density of states (26 atoms, 48 k-points, 384-point k-mesh for the density of states, spin-polarised): 66 s on 16 vCPUs (AMD EPYC).", "r²SCAN+SOC single point with density of states (26 atoms, 48 k-points, 384-point k-mesh for the density of states): 3.7 min on 16 vCPUs (AMD EPYC).", "Together these used 5.0 vCPU-hours."]}}